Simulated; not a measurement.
{"material": "amorphous SiO₂/largely crystalline HfO₂ with an oxide layer of 50% Mg and 50% Sc", "family": "dipole layers between amorphous silica and largely crystalline hafnia", "design": {"dopant": "Sc", "codopant": "Mg", "share": 50}, "added_cations_1e14_per_cm2": {"Mg": 3.63, "Sc": 3.63}, "method": "Learned potentials made this structure. NEP89 quenched the two films, and PET-MAD relaxed them, and then, with every mass set to 25 u, melted the middle of the stack at 5000 K, held it at 3200 K for 4.5 ps, cooled it to 1400 K in 9 ps and then to 100 K, and relaxed it. r²SCAN at 500 eV (PAW, Γ point, dipole correction) then relaxed it for up to 12 steps, towards 0.12 eV/Å. Atoms tagged 0 stayed where the potentials put them, and those tagged 2 moved as one body. The undoped stacks' and crystalline oxides' values were calculated beforehand in the DFT code, with the same PAW files. A threshold shift is the vacuum step of a blank, which is the same stack with a layer of HfO₂, less this stack's.", "check_against_measurements": "This method missed its check: for six elements, differences between mean shifts were 0.32 V off, where 0.25 was allowed and predicting no change gives 0.44. That supports a large change's direction, and not its size. The other quantities are unchecked. Measured with Sc alone, in other stacks: −0.05 V for a whole film of its oxide, with fixed charge taken out (Adachi et al., ECS Transactions 11(4), 157, 2007).", "limits": "There is no silicon channel, gate metal or fixed charge, and the layer was put at the interface by hand. The potentials have no explicit long-range electrostatics. PET-MAD's energies favour large dipoles more than r²SCAN's do, so it probably exaggerates differences between layers. The slab's free faces can set its gap. The melt's height is fixed by an assumed volume for each oxide, which the added thickness mostly repeats.", "note": "This is one small glass. Its step scatters from glass to glass by 0.6 to 1.2 V, depending on the layer, so only the mean of many is a prediction. A state's shares are as the DFT code divides it among the atoms, and another division would give other shares.", "zero_of_the_shifts": "The blank only adds HfO₂ to HfO₂, which should shift nothing, yet its vacuum step lies 0.26 ± 0.05 V from that of the stack with no layer, for an unknown cause. So the zero of these shifts is unsure by about that much, and those from the blank were mostly more negative than the measured ones.", "threshold_shift_of_all_cells_V": {"mean": -0.277, "standard_error": 0.072, "cells": 128, "mean_from_the_stack_with_no_layer": -0.012}, "r2SCAN": {"vacuum_step_hafnia_less_silica_eV": -0.156, "slab_gap_eV": 4.007, "highest_filled_state_shares": {"O": 0.94, "Si": 0.01, "Hf": 0.03, "Sc": 0.01, "Mg": 0.01}, "lowest_empty_state_shares": {"O": 0.6, "Si": 0.38, "Hf": 0.0, "Sc": 0.0, "Mg": 0.01}, "threshold_shift_V": -1.232, "largest_force_left_eV_per_angstrom": 0.158, "dopants": {"Mg": {"effective_coordination_number": 3.99, "oxygen_bond_angstrom": 1.989, "share_of_its_oxygens_on_Si": 0.47, "share_of_its_oxygens_on_Hf": 0.53}, "Sc": {"effective_coordination_number": 4.4, "oxygen_bond_angstrom": 2.02, "share_of_its_oxygens_on_Si": 0.71, "share_of_its_oxygens_on_Hf": 0.29}}, "Si_O_Si_bridges": 40, "oxygens_on_one_Si": 15, "O_O_bonds": 0}, "structure_from_the_learned_potentials": {"cell_angstrom": [10.5, 10.5, 28.0], "elements": "O O O Si O O Si Si O O O O O O Si O O Si Si O O O Si O O Si Si Si Si O O O Si Si O O O O O O O O O Si O Si O O O O O O Si Si Si O Si O Si O Si O O Si O Si Si O O O O O O O Hf O O O Hf O O O Hf O O O O Hf Hf Hf O Hf Hf Hf O Hf Hf O Hf O Hf Hf O O O Hf Hf O O O O O Hf O O O Hf O O O Hf Hf O Hf O Hf Hf O O O O O O O O O Hf O O O O O O O O Sc Mg O Sc O Mg O O Mg Sc Sc O O O O Mg O", "tags": "001010111011001110000110000011110101011110001100110011000111111100001100212122211211121222112121112111212212211112122212222121111112221122221212111111111111111111", "positions_angstrom": [[1.993, 1.491, 8.694], [4.124, 2.274, 7.297], [4.205, 10.018, 12.45], [9.264, 4.665, 5.773], [8.459, 0.164, 10.459], [5.684, 2.677, 5.266], [4.92, 9.28, 9.218], [1.857, 4.502, 10.291], [5.547, 10.461, 10.172], [8.797, 4.752, 7.327], [8.204, 7.805, 9.586], [0.319, 8.07, 9.941], [2.145, 7.383, 7.757], [10.11, 0.345, 8.449], [5.73, 6.322, 12.369], [9.375, 8.321, 12.034], [3.09, 3.634, 9.616], [0.971, 0.713, 7.687], [4.201, 2.12, 5.691], [4.209, 0.537, 5.329], [8.827, 8.846, 5.782], [2.379, 4.853, 11.769], [8.711, 10.341, 8.994], [0.707, 1.694, 6.404], [6.186, 9.282, 5.762], [2.077, 8.446, 6.524], [9.853, 7.606, 6.092], [4.667, 9.713, 6.15], [2.364, 4.479, 13.346], [4.571, 7.52, 12.364], [5.28, 4.813, 12.478], [6.925, 5.29, 8.726], [0.854, 7.152, 8.722], [9.506, 4.278, 10.849], [7.365, 2.613, 7.396], [1.399, 5.78, 9.412], [4.688, 10.034, 7.738], [3.641, 8.77, 10.145], [9.458, 6.42, 17.336], [2.037, 8.503, 12.409], [0.899, 3.976, 13.891], [10.065, 7.369, 7.719], [2.804, 2.816, 5.118], [7.881, 3.848, 8.314], [3.296, 3.215, 13.811], [10.014, 4.873, 13.741], [1.689, 9.894, 7.129], [1.978, 3.761, 7.395], [9.451, 5.883, 10.596], [6.545, 6.504, 10.999], [3.549, 8.567, 5.849], [7.71, 10.076, 7.786], [3.485, 8.663, 11.795], [9.442, 7.511, 10.665], [2.926, 2.761, 8.264], [8.186, 3.61, 5.1], [1.425, 3.113, 6.01], [5.776, 7.9, 8.882], [5.55, 0.296, 11.804], [6.715, 9.888, 12.472], [6.857, 6.788, 9.456], [9.131, 4.836, 15.081], [5.634, 1.799, 12.319], [8.866, 9.753, 15.325], [9.304, 6.249, 5.356], [7.235, 2.443, 5.774], [7.643, 9.903, 6.175], [7.726, 0.898, 5.484], [8.516, 3.478, 9.763], [0.468, 3.661, 10.476], [0.268, 4.088, 5.439], [0.856, 7.983, 5.541], [8.302, 4.769, 22.848], [9.432, 8.435, 18.94], [1.758, 3.016, 22.472], [6.686, 6.584, 16.995], [8.3, 1.27, 22.844], [0.286, 10.017, 21.087], [9.673, 8.266, 21.373], [4.069, 1.338, 19.152], [3.812, 9.8, 17.462], [0.284, 3.018, 21.085], [5.354, 8.237, 17.551], [9.623, 10.308, 13.994], [9.391, 4.755, 19.233], [3.009, 10.024, 20.889], [4.208, 8.066, 19.258], [1.759, 10.017, 22.474], [1.759, 6.516, 22.468], [7.009, 6.516, 22.476], [1.779, 8.532, 15.328], [2.717, 3.078, 18.795], [4.425, 8.269, 21.37], [2.485, 10.018, 18.867], [3.053, 8.269, 22.84], [7.913, 10.045, 18.721], [8.013, 6.54, 18.722], [6.875, 4.798, 18.821], [7.006, 3.016, 22.472], [1.03, 10.09, 17.331], [7.858, 2.966, 18.796], [10.497, 4.694, 17.48], [0.61, 1.268, 22.9], [6.885, 8.237, 18.981], [3.053, 4.766, 22.838], [9.672, 1.267, 21.373], [0.053, 1.353, 17.602], [5.862, 8.271, 22.9], [5.535, 3.016, 21.082], [4.111, 1.155, 15.698], [9.375, 1.184, 19.221], [1.653, 8.144, 18.884], [5.206, 1.21, 17.464], [3.011, 6.518, 20.884], [3.899, 3.313, 17.182], [5.537, 6.519, 21.086], [4.42, 1.266, 21.373], [0.612, 4.77, 22.898], [4.1, 6.42, 17.221], [8.26, 10.017, 20.889], [7.008, 10.017, 22.472], [9.671, 4.767, 21.373], [8.303, 8.267, 22.846], [5.465, 4.689, 17.281], [0.612, 8.264, 22.899], [2.789, 6.417, 18.799], [0.304, 8.076, 17.234], [9.207, 4.147, 12.441], [5.862, 4.482, 15.315], [1.532, 1.375, 19.044], [6.426, 2.825, 17.302], [8.259, 6.517, 20.89], [0.287, 6.516, 21.078], [5.861, 4.767, 22.897], [6.846, 1.218, 19.13], [7.337, 9.398, 15.052], [4.424, 4.767, 21.368], [5.859, 1.266, 22.899], [3.006, 3.013, 20.885], [3.052, 1.269, 22.848], [1.511, 4.722, 18.9], [8.257, 3.021, 20.888], [1.473, 6.358, 16.971], [5.539, 10.018, 21.08], [1.321, 2.9, 16.937], [5.943, 8.707, 13.946], [7.4, 5.793, 15.184], [9.291, 3.019, 17.348], [2.997, 6.982, 15.542], [6.652, 6.823, 13.633], [3.256, 9.891, 15.57], [0.045, 6.365, 13.442], [2.91, 5.731, 14.162], [8.614, 10.102, 12.306], [0.415, 8.261, 13.627], [5.296, 3.299, 13.629], [4.598, 8.374, 15.439], [6.333, 10.034, 17.344], [9.678, 8.357, 15.567], [8.98, 0.093, 16.785], [2.871, 2.68, 15.639], [4.111, 4.758, 19.257]]}, "structure_after_r2SCAN": {"cell_angstrom": [10.5, 10.5, 28.0], "elements": "O O O Si O O Si Si O O O O O O Si O O Si Si O O O Si O O Si Si Si Si O O O Si Si O O O O O O O O O Si O Si O O O O O O Si Si Si O Si O Si O Si O O Si O Si Si O O O O O O O Hf O O O Hf O O O Hf O O O O Hf Hf Hf O Hf Hf Hf O Hf Hf O Hf O Hf Hf O O O Hf Hf O O O O O Hf O O O Hf O O O Hf Hf O Hf O Hf Hf O O O O O O O O O Hf O O O O O O O O Sc Mg O Sc O Mg O O Mg Sc Sc O O O O Mg O", "tags": "001010111011001110000110000011110101011110001100110011000111111100001100212122211211121222112121112111212212211112122212222121111112221122221212111111111111111111", "positions_angstrom": [[1.993, 1.491, 8.694], [4.124, 2.274, 7.297], [4.083, 9.601, 12.378], [9.264, 4.665, 5.773], [8.426, 0.041, 10.476], [5.684, 2.677, 5.266], [4.843, 9.108, 9.133], [1.826, 4.452, 10.229], [5.473, 10.217, 10.135], [8.797, 4.752, 7.327], [8.072, 7.55, 9.522], [0.182, 7.987, 9.93], [2.145, 7.383, 7.757], [10.11, 0.345, 8.449], [5.49, 5.873, 12.175], [9.187, 8.007, 11.987], [3.118, 3.648, 9.594], [0.971, 0.713, 7.687], [4.201, 2.12, 5.691], [4.209, 0.537, 5.329], [8.827, 8.846, 5.782], [2.218, 4.712, 11.754], [8.696, 10.401, 8.988], [0.707, 1.694, 6.404], [6.186, 9.282, 5.762], [2.077, 8.446, 6.524], [9.853, 7.606, 6.092], [4.667, 9.713, 6.15], [2.323, 4.051, 13.225], [4.319, 7.071, 12.186], [5.079, 4.35, 12.172], [6.826, 5.139, 8.627], [0.854, 7.152, 8.722], [9.518, 4.101, 10.768], [7.365, 2.613, 7.396], [1.411, 5.778, 9.408], [4.688, 10.034, 7.738], [3.55, 8.545, 10.0], [8.97, 5.868, 17.092], [1.847, 8.169, 12.137], [0.865, 3.563, 13.837], [10.065, 7.369, 7.719], [2.804, 2.816, 5.118], [7.881, 3.848, 8.314], [3.134, 2.66, 13.463], [10.01, 4.497, 13.674], [1.689, 9.894, 7.129], [1.978, 3.761, 7.395], [9.427, 5.691, 10.531], [6.325, 6.241, 10.856], [3.549, 8.567, 5.849], [7.71, 10.076, 7.786], [3.327, 8.305, 11.633], [9.315, 7.306, 10.571], [2.926, 2.761, 8.264], [8.186, 3.61, 5.1], [1.425, 3.113, 6.01], [5.68, 7.739, 8.726], [5.458, -0.133, 11.774], [6.569, 9.344, 12.326], [6.715, 6.62, 9.364], [9.087, 4.369, 14.989], [5.658, 1.328, 12.34], [8.61, 9.204, 15.175], [9.304, 6.249, 5.356], [7.235, 2.443, 5.774], [7.643, 9.903, 6.175], [7.726, 0.898, 5.484], [8.491, 3.344, 9.715], [0.467, 3.546, 10.281], [0.268, 4.088, 5.439], [0.856, 7.983, 5.541], [7.841, 4.188, 22.584], [8.984, 7.818, 18.79], [1.297, 2.435, 22.208], [6.279, 6.046, 16.762], [7.839, 0.689, 22.58], [-0.175, 9.436, 20.823], [9.212, 7.685, 21.109], [3.637, 0.789, 18.867], [3.41, 9.265, 17.166], [-0.177, 2.437, 20.821], [4.95, 7.684, 17.315], [9.366, 9.966, 13.962], [8.932, 4.168, 18.944], [2.548, 9.443, 20.625], [3.749, 7.548, 18.994], [1.298, 9.436, 22.21], [1.298, 5.935, 22.204], [6.548, 5.936, 22.212], [1.63, 8.187, 14.903], [2.306, 2.533, 18.493], [3.964, 7.688, 21.106], [2.093, 9.442, 18.595], [2.592, 7.688, 22.576], [7.467, 9.495, 18.5], [7.549, 5.954, 18.504], [6.412, 4.229, 18.56], [6.544, 2.435, 22.209], [0.598, 9.474, 17.142], [7.439, 2.404, 18.537], [10.039, 4.12, 17.144], [0.149, 0.687, 22.636], [6.45, 7.68, 18.753], [2.592, 4.185, 22.574], [9.211, 0.686, 21.109], [-0.334, 0.778, 17.378], [5.4, 7.69, 22.637], [5.074, 2.435, 20.818], [3.811, 0.678, 15.428], [8.935, 0.632, 18.974], [1.221, 7.572, 18.709], [4.82, 0.636, 17.223], [2.55, 5.938, 20.62], [3.458, 2.864, 16.851], [5.076, 5.938, 20.822], [3.959, 0.685, 21.109], [0.151, 4.189, 22.634], [3.696, 5.9, 16.983], [7.799, 9.436, 20.625], [6.547, 9.436, 22.208], [9.21, 4.186, 21.109], [7.842, 7.686, 22.582], [5.079, 4.148, 16.974], [0.151, 7.683, 22.635], [2.359, 5.843, 18.536], [-0.196, 7.513, 17.191], [9.226, 3.86, 12.338], [5.761, 3.947, 15.08], [1.119, 0.813, 18.79], [5.994, 2.268, 17.061], [7.798, 5.936, 20.626], [-0.174, 5.936, 20.815], [5.4, 4.186, 22.633], [6.401, 0.656, 18.88], [7.12, 8.745, 14.886], [3.963, 4.186, 21.104], [5.398, 0.686, 22.635], [2.545, 2.432, 20.621], [2.59, 0.688, 22.584], [1.073, 4.16, 18.554], [7.796, 2.44, 20.624], [1.047, 5.913, 16.709], [5.078, 9.437, 20.816], [0.912, 2.295, 16.648], [5.704, 8.16, 13.774], [7.226, 5.338, 15.052], [8.866, 2.43, 17.077], [2.603, 6.536, 15.334], [6.404, 6.286, 13.467], [3.084, 9.411, 15.216], [0.074, 5.975, 13.423], [3.027, 5.108, 14.179], [8.425, 9.779, 12.264], [0.264, 7.934, 13.465], [5.132, 2.893, 13.447], [4.331, 7.835, 15.216], [5.943, 9.475, 17.08], [9.509, 7.853, 15.344], [8.598, -0.538, 16.658], [2.479, 2.15, 15.303], [3.655, 4.185, 18.999]]}, "run_times": ["melt and quench of 2 cells with the learned potential PET-MAD, 64 runs (162 atoms): 2,001 to 4,975 s each on 4 vCPUs (AMD EPYC, Intel Xeon).", "r²SCAN relaxation, 128 runs (162 atoms): 108 to 693 s each on 16 vCPUs (AMD EPYC, Intel Xeon).", "HSE06 single point, 4 runs (162 atoms): 415 to 692 s each on 16 vCPUs (AMD EPYC)."]}